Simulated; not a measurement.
{"formula": "PrSF", "space_group": "P4/nmm", "property": "large polarons", "method": {"name": "r²SCAN, by Fröhlich's model and Feynman's solution of it, from the band masses, the Born charges and the vibrations at Γ", "program": "our DFT code", "known_error": "In our tests on six simple semiconductors and halides, the electrons' coupling lay within 20% of the value that follows from measurements in five (listed by Devreese, arXiv:cond-mat/0004497) and was half of it in CuCl (whose measured phonon we took from memory), and holes, edges of d or f bands and compounds of Pb, Bi or Po weren't tested; none of those tests used our PAW files with 4f in the core."}, "notes": ["With 4f held in the core, the band edges are those of the other electrons, and the real crystal may have a 4f level between them.", "Masses are in electron masses, at the polar phonons' energy from each band edge, and α is the Fröhlich coupling. The model leaves out short-range forces, which can trap a carrier whatever its α.", "The remaining notes are on the crystal's structure and ground state.", "Pr is calculated as trivalent, with its 4f electrons held in the core, so their moment and levels are left out. Its PAW file is pslibrary's, regenerated with an added f projector that was set by agreement with VASP.", "Pr's filled 4f level can really lie above the anions' bands, and narrow the gap greatly.", "The gap in r²SCAN is typically 20 to 30% too narrow, by our tests."], "structure": {"origin_choice": 2, "cell": {"a": 3.988, "c": 6.969}, "sites": [["Pr", "2c", 0.25, 0.25, 0.2285], ["S", "2c", 0.25, 0.25, 0.6495], ["F", "2a", 0.75, 0.25, 0]], "relaxed_in": "r²SCAN", "starting_structure": "a measured one from the Crystallography Open Database"}, "values": {"electron_frohlich_coupling": 1.43, "electron_polaron_binding_meV": 63, "electron_polaron_mass_m_e": 0.53, "hole_frohlich_coupling": 1.95, "hole_polaron_binding_meV": 86, "hole_polaron_mass_m_e": 1.0, "mean_longitudinal_polar_phonon_meV": 43}, "ground_state": {"method": "r²SCAN", "program": "our DFT code", "energy_above_hull_meV_per_atom": 0, "magnetic_order_without_4f_moments": "none"}, "notes_on_the_results": {"notes": ["ε∞ is 5.31 and ε₀ is 14.9, and 1/ε∞ − 1/ε₀, as a mean over directions, is 0.122. The longitudinal polar modes that screen most lie between 38 and 49 meV.", "Electrons, at Γ: the conductivity mass is 0.40, and α uses ⟨√m⟩² = 0.42. Summed over the polar modes, α is 1.43, and with a mean phonon of 43 meV the length √(ħ/2mω) is 14.5 Å. The polaron is bound by 62.7 meV, and its mass is 0.53.", "Holes, at Γ: the conductivity mass is 0.63, and α uses ⟨√m⟩² = 0.77, over 2 bands. Summed over the polar modes, α is 1.95, and with a mean phonon of 43 meV the length √(ħ/2mω) is 10.7 Å. The polaron is bound by 86.4 meV, and its mass is 1.0. With the band's anisotropy, the coupling is taken to add to the polaron's mass as α = 2.55 would in a round band. The bands' mixing, which is left out, would make the polaron heavier. By direction and band, the masses run from about 0.19 to 3.2 or more, so one mass stands for them only roughly."]}, "run_times": {"this_property": ["Our DFT code, r²SCAN DFPT Γ-point phonons, permittivity and Born charges with their ground state (6 atoms, 128 k-points, 128-point k-mesh for the field's response in a reduced basis, 480-point k-mesh for the sum of the electric susceptibility): 2.1 min on 4 vCPUs (AMD EPYC).", "Our DFT code, r²SCAN single point with band energies (6 atoms, 96 k-points, bands at 49 k-points): 6 s on 4 vCPUs (AMD EPYC).", "Together these used 8.9 vCPU-minutes."]}}